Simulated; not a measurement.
{"step": "H2O* + O* → 2 OH*", "face": "θ-CuAl₂(001)", "about": "Part of a network of reactions for the thermal atomic layer deposition of CuAl2 on itself. The slab was cut from the crystal at rev-vdW-DF2's lattice (a = 6.044, c = 4.870 Å), and is 7.1 Å thick, with its lowest 55% of atoms held and Al outermost. In rev-vdW-DF2 it had the lowest surface energy of 29 endings of 9 low-index faces that aren't polar, each in its smallest cell, at chemical potentials midway between those of the film's equilibria with its two neighbouring solids. In rev-vdW-DF2's tests of this slab with Cl, CO and an adatom, a finer k-mesh than the energies' moved an energy of adsorption by up to 0.07 eV (5.8%), a wider cell (where the site was the same) by 0.02 eV (1.8%), and more held layers by 0.10 eV (8.0%), where the percentages are of those energies' mean size. The film is taken to be this form of the crystal, though it may grow in another, or be amorphous.", "method": "Plane-wave PAW DFT in our DFT code. rev-vdW-DF2 made the structures and vibrations, from starts that learned potentials proposed, and r²SCAN+rVV10, optB88-vdW and RPBE are single points on those structures. optB88-vdW is close kin to rev-vdW-DF2, so their agreement shows little, and RPBE has no dispersion, so it binds large fragments too weakly. A star marks what is adsorbed. Each fragment is alone in its cell on a clean face, where a film that grows is crowded and rough. Energies are electronic, with no zero-point energy unless they say so. The slab is Al64Cu24, with its lowest 48 atoms held, in a cell of 1.46 nm² by 22.5 Å, with a dipole correction. Its k-mesh is 3×3 for structures and 3×3 for energies, which are extrapolated from a Gaussian smearing of 0.2 eV. Each energy had a search for lower electronic states. rev-vdW-DF2's also tested for a magnet, and the other methods have spin only where it found one. Wavenumbers are with the slab held still, so by the reduced mass the stretch of a bond to one of its atoms is too low, by up to about half where that atom is much the lighter. Reactants and products are each at their lowest found, and apart, from runs that aren't among those timed here. Atoms count as bonded within 1.22 times the sum of their covalent radii plus 0.1 Å, and hollows of different stacking aren't told apart.", "search": "The learned potential PET-MAD began 18 scans and 40 guesses with the bonds half made, and refined the lowest, which it also tried at 24 other places. Another learned potential climbed from 32 copies of the lowest tops. DFT tried 4 of the lowest paths, and a lower one may exist. Moves between sites and conformers are taken to be faster than the step. One calculator jumped between all these structures, which is the likely cause of any warning on its trajectory's energy.", "known_errors": ["Against 15 barriers of small molecules on Ru, Rh, Ir and NiAl, derived from measurements (three are those of functionals that match molecular beams, one of them RPBE), the mean absolute error was 0.41 eV (46% of the mean size) in rev-vdW-DF2, 0.50 (55%) in r²SCAN+rVV10, 0.35 (39%) in optB88-vdW and 0.16 (18%) in RPBE. On average rev-vdW-DF2 put the 7 from the gas 0.56 eV (77%) too low, the 5 splittings on the surface 0.29 eV (31%) too low and the 3 recombinations 0.28 eV (22%) too high. In rev-vdW-DF2, 29 differences between them of over 0.2 eV (0.87 on average) were 58% off, and 86% had the right sign. So rev-vdW-DF2 missed our pass mark (0.2 eV and 25%, with differences under 50% off and 85% right in sign). RPBE met it. Trends between faces are barely tested. No measured case had a halogen, a precursor or a large ligand, or was on Mo or a silicide.", "A random 162 steps were searched again on PET-MAD alone, about three times as hard and from another seed. In rev-vdW-DF2 its top was over 0.1 eV lower (about 14% of a typical barrier) in 24, and that much higher in 11. Only 10 of the lower ones were converged saddles that lead to the products, and those were at most 0.5 eV lower.", "As a test of the program alone, VASP made r²SCAN+rVV10 single points on the same structures for 1099 steps of smaller fragments without spin. Its barriers differed from our DFT code's by a mean 0.004 eV (0.6% of their mean size), and by at most 0.03."], "outcome": "The top is a saddle that was converged on DFT's forces, with a negative curvature along its mode. DFT relaxations from its two sides gave the structures before and after it. Those could stop at 0.05 eV/Å, so either may be a shelf and no true minimum.", "top_above_the_reactants_eV": {"rev-vdW-DF2": 0.02, "r²SCAN+rVV10": -0.03, "optB88-vdW": 0.02, "RPBE": 0.05, "range": "0.08 eV, of values near zero (0.05 eV without RPBE)"}, "reaction_energy_eV": {"rev-vdW-DF2": -0.28, "r²SCAN+rVV10": -0.57, "optB88-vdW": -0.25, "RPBE": -0.2, "range": "0.37 eV, 114% of their mean size (0.32 eV without RPBE)", "signs": "agree"}, "rates": {"about": "By transition-state theory, at kT/h over the highest in free energy of the top and the two sides, with no tunnelling, diffusion or count of equivalent paths. Where two fragments meet, a constant is per site, and is to be multiplied by both coverages. The adsorbate's atoms vibrate harmonically on a rigid slab, with imaginary modes and those under 50 cm⁻¹ raised to that, which understates the entropy of what is loosely bound.", "°C": [200, 300, 400], "forward": {"rev-vdW-DF2_zero_point_change_to_the_top_eV": 0.02, "rev-vdW-DF2_prefactor_over_the_top_at_300_°C_per_s": "3.8e+12", "log10_rate_constant_per_s": {"rev-vdW-DF2": [12.2, 12.3, 12.3], "r²SCAN+rVV10": [12.7, 12.7, 12.7], "optB88-vdW": [12.2, 12.3, 12.3], "RPBE": [11.9, 12.0, 12.1], "range": [0.8, 0.7, 0.6], "range_without_RPBE": [0.5, 0.4, 0.4]}}, "backward": {"rev-vdW-DF2_zero_point_change_to_the_top_eV": 0.01, "rev-vdW-DF2_prefactor_over_the_top_at_300_°C_per_s": "9.9e+12", "log10_rate_constant_per_s": {"rev-vdW-DF2": [9.7, 10.3, 10.7], "r²SCAN+rVV10": [7.1, 8.1, 8.9], "optB88-vdW": [10.0, 10.5, 10.9], "RPBE": [10.2, 10.7, 11.1], "range": [3.1, 2.6, 2.2], "range_without_RPBE": [2.9, 2.4, 2.0]}}}, "in_rev-vdW-DF2": {"apart": {"H2O*": "O to 1 Al", "O*": "O to 3 Al", "OH*": "O to 2 Al"}, "along_the_path": {"before": {"eV_against_the_top_on_the_structures_mesh": -0.03, "parting_O1–H2_Å": 0.98, "forming_H2–O4_Å": 2.45, "bonded": "O to 1 Al; O to 3 Al"}, "top": {"eV_against_the_top_on_the_structures_mesh": 0.0, "parting_O1–H2_Å": 0.99, "forming_H2–O4_Å": 1.93, "bonded": "O to 1 Al; O to 3 Al"}, "after": {"eV_against_the_top_on_the_structures_mesh": -0.41, "parting_O1–H2_Å": 1.5, "forming_H2–O4_Å": 1.05, "bonded": "O to 1 Al; O to 2 Al"}}, "at_the_top": {"bonds_to_the_slab_Å": {"O1–Al(s)": [2.02], "O4–Al(s)": [1.81, 1.81, 2.24]}, "own_bonds_Å": {"O1–H2": 0.99, "O1–H3": 0.98}, "bader_charge_e": -1.81, "bader_charges_e": {"O1": -1.26, "H2": 0.61, "H3": 0.58, "O4": -1.74}, "work_function_eV": {"clean": 4.06, "with_it": 3.61}, "largest_move_of_a_slab_atom_Å": 0.54, "wavenumbers_cm-1": "12i 76 219 280 294 457 491 540 696 1480 3401 3642", "structure_Å": "O1 0.00 0.00 2.35; H2 0.80 0.55 2.52; H3 0.07 -0.87 2.78; O4 1.52 1.50 1.00; Al(s) 0.00 0.00 0.32; Al(s) 2.83 0.79 -0.02; Al(s) 0.78 2.84 0.02"}}, "run_times": ["a search for a fragment's poses with the learned potential PET-MAD (91 atoms): 176 s on 16 vCPUs (AMD EPYC).", "a search for a step's saddles with the learned potential PET-MAD (92 atoms): 1,207 s on 16 vCPUs (AMD EPYC).", "rev-vdW-DF2 search for a saddle and its ends in our DFT code, with the learned potential PET-MAD choosing the steps, 2 runs (92 atoms): 671 to 1,242 s each on 16 vCPUs (AMD EPYC).", "rev-vdW-DF2 relaxation of a slab in our DFT code (88 atoms): 45 s on 16 vCPUs (AMD EPYC).", "rev-vdW-DF2 single point on a slab in our DFT code, with a search for lower electronic states, 3 runs (88 to 92 atoms): 23 to 267 s each on 16 vCPUs (AMD EPYC).", "r²SCAN+rVV10 single point on a slab in our DFT code, with a search for lower electronic states, 2 runs (88 to 92 atoms): 96 to 137 s each on 16 vCPUs (AMD EPYC).", "optB88-vdW single point on a slab in our DFT code, with a search for lower electronic states, 2 runs (88 to 92 atoms): 29 to 57 s each on 16 vCPUs (AMD EPYC).", "RPBE single point on a slab in our DFT code, with a search for lower electronic states, 2 runs (88 to 92 atoms): 28 to 48 s each on 16 vCPUs (AMD EPYC).", "searches for saddles and their ends with a learned potential, and not DFT (92 atoms): 22 s on one shared H100.", "rev-vdW-DF2 force constants of an adsorbate by finite differences in our DFT code (92 atoms): 516 s on 16 vCPUs (AMD EPYC)."]}